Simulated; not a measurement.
{"formula": "Mo3Ru", "space_group": "Pm-3n", "property": "plasma frequency and Fermi velocity", "method": {"name": "r²SCAN", "program": "The DFT code and BoltzTraP2 26.3.1", "known_error": "In our tests on 28 metals, its plasma frequencies missed the measured ones by 13% in the median and were mostly too high, most of all in the magnets Fe and FeSn, at 1.7 and 2.6 times the measured."}, "notes": ["BoltzTraP2 interpolated the bands from 408 irreducible k-points. The sums over the Fermi surface are at 300 K, without spin–orbit coupling. The plasma frequency is Drude's, unscreened. All electrons are taken to have one mean free path λ, which isn't calculated. Correlations that make electrons heavier are left out."], "values": {"plasma_frequency_eV": 5.04, "rms_fermi_velocity_1e5_m_per_s": 3.85, "resistivity_times_mean_free_path_1e-16_ohm_m2": 7.92}, "structure": {"cell": {"a": 4.957}, "sites": [["Mo", "6c", 0.25, 0, 0.5], ["Ru", "2a", 0, 0, 0]], "relaxed_in": "r²SCAN", "starting_structure": "a calculated one from the Alexandria database"}, "ground_state": {"method": "r²SCAN", "program": "dft", "energy_above_hull_meV_per_atom": 72, "magnetic_order": "none"}, "notes_on_the_results": {"notes": ["On their own k-mesh, these sums have 1.00 states per eV and atom at the Fermi level."]}, "run_times": {"this_property": ["r²SCAN single point with band energies, 7 runs (8 atoms, 500 k-points): from 6 s (bands at 84 k-points) to 42 s (bands at 320 k-points) on 4 vCPUs, summing to 2.6 min.", "BoltzTraP2, band interpolation and Boltzmann transport, 4 runs (8 atoms, 7 bands): from 4 s (40 irreducible k-points) to 9 s (408 irreducible k-points) on 4 vCPUs (Intel Xeon), summing to 23 s.", "Together these used 12 vCPU-minutes."]}}